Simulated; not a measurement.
{"formula": "CsSbO(OH)4", "space_group": "P-1", "property": "electronic permittivity and Born charges", "method": {"name": "HSE06 perturbation theory, with the ions held, on the structure from r²SCAN", "program": "dft", "known_error": "In our tests of HSE06 on 19 crystals without moments, the electronic permittivity was typically 2% from the measured one, and at worst 35% too low, but no tested crystal was molecular or hydrogen-bonded."}, "notes": ["The indices and the reflectance, at normal incidence, hold well below the gap and above the vibrations, and the polarisability is by Clausius and Mossotti's relation. A single permittivity is a mean over directions, and the single index and the reflectance follow from the mean electronic permittivity. The principal indices are listed lowest first, and the birefringence is their spread.", "Tensors have x along a and y in the plane of a and b, and a Born tensor is that of the atom at its site's listed position, with a row for each direction of the field. An element's sites are numbered in the structure's order.", "The structure's stability wasn't tested in HSE06.", "The values leave out spin–orbit coupling.", "The remaining notes are on the crystal's structure and ground state.", "The gap in r²SCAN is typically 20 to 30% too narrow, by our tests."], "values": {"electronic_permittivity": 2.58, "refractive_index": 1.61, "principal_refractive_indices": [1.59, 1.606, 1.624], "birefringence": 0.034, "reflectance_below_the_gap": 0.054, "electronic_polarisability_Å3_per_formula_unit": 11.4, "electronic_permittivity_tensor": [[2.56, -0.02, -0.04], [-0.02, 2.57, 0], [-0.04, 0, 2.62]], "born_charges_e": [{"site": "Cs", "mean": 1.35, "tensor": [[1.32, 0.02, -0.01], [0.03, 1.36, 0.07], [0, 0.03, 1.36]]}, {"site": "Sb", "mean": 4.08, "tensor": [[4.16, -0.38, -0.32], [-0.39, 3.95, 0.07], [-0.26, 0.06, 4.12]]}, {"site": "O1", "mean": -1.52, "tensor": [[-1.6, -0.23, 0.2], [-0.15, -1.3, 0.17], [0.12, 0.18, -1.67]]}, {"site": "O2", "mean": -1.52, "tensor": [[-1.64, 0.05, -0.42], [0.12, -1.5, 0.28], [-0.28, 0.08, -1.43]]}, {"site": "O3", "mean": -1.72, "tensor": [[-1.74, 0.01, 0.42], [0.01, -1.76, -0.28], [0.41, -0.28, -1.67]]}, {"site": "O4", "mean": -1.4, "tensor": [[-1.14, 0.09, -0.06], [0.1, -1.17, 0.26], [-0.25, 0.37, -1.89]]}, {"site": "O5", "mean": -1.48, "tensor": [[-1.21, 0.02, 0.07], [-0.03, -1.92, 0.03], [0.06, -0.07, -1.3]]}, {"site": "H1", "mean": 0.58, "tensor": [[0.88, 0.4, 0.38], [0.22, 0.41, 0.21], [0.29, 0.28, 0.46]]}, {"site": "H2", "mean": 0.62, "tensor": [[0.21, 0.02, -0.11], [-0.05, 0.44, -0.3], [0.03, -0.34, 1.22]]}, {"site": "H3", "mean": 0.39, "tensor": [[0.4, -0.01, -0.12], [-0.02, 0.37, 0.05], [-0.03, 0.02, 0.4]]}, {"site": "H4", "mean": 0.62, "tensor": [[0.35, 0.01, -0.03], [0.16, 1.1, -0.56], [-0.07, -0.33, 0.4]]}]}, "structure": {"cell": {"a": 6.514, "b": 6.559, "c": 7.506, "alpha": 90.54, "beta": 109.49, "gamma": 112.58}, "sites": [["Cs", "2i", 0.1684, 0.0159, 0.2868], ["Sb", "2i", 0.4603, 0.6332, 0.1423], ["O", "2i", 0.2212, 0.5579, 0.2667], ["O", "2i", 0.2477, 0.7308, 0.9358], ["O", "2i", 0.3158, 0.3251, 0.9959], ["O", "2i", 0.3321, 0.4541, 0.6331], ["O", "2i", 0.3679, 0.0573, 0.7222], ["H", "2i", 0.0833, 0.6171, 0.8752], ["H", "2i", 0.2792, 0.5216, 0.3956], ["H", "2i", 0.2733, 0.5435, 0.6886], ["H", "2i", 0.3399, 0.9484, 0.8103]], "relaxed_in": "r²SCAN", "starting_structure": "a calculated one from the Materials Project"}, "ground_state": {"method": "r²SCAN", "program": "dft", "energy_above_hull_meV_per_atom": 0, "magnetic_order": "none"}, "run_times": {"this_property": ["HSE06 single point (22 atoms, 12 k-points): 10 s on 16 vCPUs (AMD EPYC).", "HSE06 DFPT permittivity and Born charges with their ground state (22 atoms, 12 k-points, further k-points of its own for the field's response): 55 s on 16 vCPUs (AMD EPYC).", "Together these used 17 vCPU-minutes."]}}